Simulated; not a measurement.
{"formula": "BaZnCm2O5", "space_group": "I4/mcm", "property": "relaxed structure and formation energy", "method": {"name": "r²SCAN", "program": "dft", "known_error": "On compounds of Pa to Cm in our tests, with or without rVV10, it missed over 50 measured formation enthalpies by 0.07 to 0.08 eV per atom and 147 volumes by 2.2% on average."}, "notes": ["DFT took every step of the relaxation. No distortion of lower symmetry was looked for, except any that an order of spins or orbitals brings, so the crystal may be unstable against one.", "The values with spin–orbit coupling rest on a further run, with no atom moved and the spins started along c. All the others leave it out. With Pa to Cm we haven't tested the coupling's effect on the formation energy against measurement, and it can differ much between functionals and between programs.", "The hull is built from a list of measured and predicted phases of these elements, in the same method. Most of those were relaxed by a learned potential and then loosely by DFT, which in a few left the potential's cell as it was.", "In our tests the cohesive energies of Th to Cm missed by up to 1 eV per atom.", "The density takes Cm's mass number as 247.", "A label such as O1 counts that element's sites, in the structure's order.", "Nearly all the compounds of Cm from which the hull is built are copies of like elements' compounds, so a missing competing phase is likelier than usual.", "Curium has no stable isotope, so this crystal is radioactive.", "The gap in r²SCAN is typically 20 to 30% too narrow, by our tests.", "With spin–orbit coupling a gap in r²SCAN is usually too narrow, so it needn't be nearer the real one than the gap without.", "r²SCAN can choose the wrong magnetic order, or give one to a crystal that really has none."], "structure": {"cell": {"a": 6.71, "c": 11.551}, "sites": [["Ba", "4a", 0, 0, 0.25], ["Zn", "4b", 0, 0.5, 0.25], ["Cm", "8h", 0.1739, 0.6739, 0], ["O", "4c", 0, 0, 0], ["O", "16l", 0.1458, 0.6458, 0.3688]], "relaxed_in": "r²SCAN", "before_relaxation": {"source": "a guess, made by putting other elements into another crystal's structure, with its cell estimated from like compounds, by learned potentials and a fit to DFT's volumes", "space_group": "I4/mcm", "cell": {"a": 6.753, "c": 11.406}, "sites": [["Ba", "4a", 0, 0, 0.25], ["Zn", "4b", 0, 0.5, 0.25], ["Cm", "8h", 0.1741, 0.6741, 0], ["O", "4c", 0, 0, 0], ["O", "16l", 0.1446, 0.6446, 0.3696]]}}, "values": {"formation_energy_eV_per_atom": -2.968, "energy_above_hull_meV_per_atom": 0, "cohesive_energy_eV_per_atom": 5.78, "band_gap_eV": 3.21, "gap_is_direct": false, "least_direct_gap_eV": 3.48, "density_g_per_cm3": 9.92, "volume_Å3_per_atom": 14.45, "magnetic_order": "antiferromagnetic", "kind_of_order_is_decided_in_this_method": true, "net_moment_μB_per_formula_unit": 0.0, "formation_energy_with_spin_orbit_eV_per_atom": -2.953, "band_gap_with_spin_orbit_eV": 2.89, "dimensions_of_bonding": 3, "is_polar": false, "nearest_neighbours_Å": {"Zn–O": 1.95, "Cm–O": 2.29, "Ba–O": 2.89}, "neighbours": {"Ba": "10 O (2 at 2.89 and 8 at 2.91 Å)", "Zn": "4 O at 1.95 Å [ZnO₄ tetrahedron, angles 90 to 120°]", "Cm": "8 O (2 at 2.29, 2 at 2.48 and 4 at 2.63 Å)", "O1": "4 Cm at 2.48 Å and 2 Ba at 2.89 Å", "O2": "1 Zn at 1.95 Å, 3 Cm (1 at 2.29 and 2 at 2.63 Å) and 2 Ba at 2.91 Å"}, "shortest_distances_of_other_pairs_Å": {"Cm–Cm": 3.3, "Zn–Cm": 3.33, "Ba–Zn": 3.36, "Ba–Cm": 3.81}}, "notes_on_the_results": {"notes": ["Through its 10 O, Ba shares faces with 8 Cm, edges with 4 Ba and 4 Zn, and corners with 2 Ba and 8 Cm. Through its 4 O, Zn shares edges with 4 Ba and 4 Cm, and corners with 4 Cm. Through its 8 O, Cm shares faces with 4 Ba and 5 Cm, edges with 2 Zn, and corners with 4 Ba, 2 Zn and 2 Cm.", "The formation energy is relative to bcc Ba, hcp Zn, antiferromagnetic distorted double hcp Cm and O₂ molecules.", "Another structure of this formula, one built by analogy with a form of BaSm₂ZnO₅, in space group Pnma, lies 5 meV per atom above the crystal, which counts as a tie, and its volume is about 3% larger.", "The relaxed crystal is itself among the listed phases, one built by analogy with a form of BaNd₂ZnO₅.", "The band gap is indirect, from the zone-boundary point k = (0.5, 0.5, 0) to the zone-boundary point k = (0, 0, 1). The least direct gap lies at the zone-boundary point k = (0.5, 0.5, 0). Here k is in the reciprocal axes of the conventional cell.", "The lowest mixture of other formulas isn't listed, since one of its compounds is held out so that predictions can be checked on it. It counts in the hull as any other does."]}, "run_times": {"relaxation_and_ground_state": ["r²SCAN single point, 11 runs (spin-polarised): from 24 s (18 atoms, 32 k-points, light settings) to 1.8 min (36 atoms, 16 k-points, light settings) on 4 vCPUs (Intel Xeon), summing to 11 min.", "r²SCAN single point, 2 runs (spin-polarised): 14 s (36 atoms, 16 k-points, light settings) and 95 s (18 atoms, 144 k-points) on 16 vCPUs (Intel Xeon).", "r²SCAN relaxation, 2 runs (18 atoms, spin-polarised): 78 s (32 k-points, 8 steps) and 99 s (144 k-points, 4 steps) on 16 vCPUs (Intel Xeon).", "r²SCAN single point with band energies, 3 runs (18 atoms, 144 k-points, spin-polarised): from 36 s (bands at 8 k-points) to 51 s (bands at 66 k-points) on 16 vCPUs (Intel Xeon), summing to 2.1 min.", "r²SCAN single point with band energies (18 atoms, 3×3×3 k-mesh, bands at 15 k-points, spin-polarised): 47 s on 4 vCPUs (Intel Xeon).", "r²SCAN+SOC single point with band energies, 2 runs (18 atoms, 3×3×3 k-mesh): 2.0 min (bands at 15 k-points) and 9.2 min (with a search for the band edges over many further k-points) on 16 vCPUs (Intel Xeon).", "Together these used 5.6 vCPU-hours."]}}